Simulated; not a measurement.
{"formula": "Cu3O2", "space_group": "R-3m", "property": "magnetic ground state among collinear orders", "method": {"name": "r²SCAN", "program": "dft", "known_error": "On oxides and halides that come out as metals without a U in our tests, it told rightly whether a magnet has a net moment or is an antiferromagnet in 25 of 44, and gave moments to 32 of 38 that have no magnetic order. Its competing phases and elements may have used one too. Put on one zero, their energies agreed within 0.13 meV per atom in nine of ten, but about one magnetic run in fifty ended in another state."}, "notes": ["The moments are spins alone, and a site's is that within a sphere whose radius is about 0.4 of its atom's shortest bond.", "r²SCAN binds monovalent Cu in oxides too weakly against divalent Cu and the metal, by about 0.1 eV for each Cu atom in our test against measurement. So it makes Cu₂O unstable against CuO and Cu, though the real one is stable.", "Without a U, r²SCAN can turn an insulating oxide or halide with moments into a metal."], "caution": "Some of these results are doubtful; see the notes after them.", "structure": {"cell": {"a": 5.843, "c": 6.37}, "sites": [["Cu", "9d", 0.5, 0, 0.5], ["O", "6c", 0, 0, 0.2688]], "relaxed_in": "r²SCAN", "starting_structure": "a calculated one from the Alexandria database"}, "values": {"magnetic_order": "ferromagnetic", "kind_of_order_is_decided_in_this_method": true, "net_moment_μB_per_formula_unit": 0.96, "magnetisation_T": 0.18, "site_moments_μB": {"Cu": 0.25, "O": 0.1}, "spin_polarisation_at_fermi_level_percent": -16, "list_of_orders": [{"order": "parallel spins", "energy_meV_per_magnetic_atom": 0}, {"order": "spins opposed in all of the Cu–Cu pairs at 3.99 Å (0.2 μB on only 1/3 of the Cu)", "energy_meV_per_magnetic_atom": 14.2}, {"order": "no moments", "energy_meV_per_magnetic_atom": 21}]}, "ground_state": {"method": "r²SCAN", "program": "dft", "energy_above_hull_meV_per_atom": 129}, "notes_on_the_results": {"notes": ["By their coarse meshes of k-points, the list's energies can be several meV off.", "The polarisation is averaged over about 0.1 eV, and is negative since it favours the minority spin.", "DFT often gives a metal weak moments that the real one lacks, so this one's may not be real.", "This is the lowest state found from eight collinear starts. The list's distances and energies, per Cu, are from rougher runs with fewer k-points, on the structure relaxed from parallel spins. With the two compared states relaxed and with the full k-points, the best other state lies 13.4 meV per Cu higher.", "It isn't a half-metal: the majority spin has a gap of 1.57 eV, but the Fermi level lies 0.05 eV below it."]}}